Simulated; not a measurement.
{"formula": "NbV2C2", "space_group": "R-3m", "property": "phonon-limited electrical resistivity", "method": {"name": "Harmonic phonons and their coupling to the electrons by linear response in r²SCAN, without spin–orbit coupling, and then the Boltzmann equation, whose result our own script scales to the converged plasma energy", "program": "dft", "known_error": "In our tests it gave 0.35 to 1.6 times the measured resistivities of 37 compounds, and typically 0.85 times."}, "notes": ["The mesh of phonons stands for a supercell 11 Å wide. The electrons' smearing of 0.4 eV, with which the phonons were calculated, can hide a weak charge-density wave. For the sums over the Fermi surface, the phonons and their coupling were interpolated onto a much denser mesh.", "The resistivity that is given without an axis is the inverse of the conductivity's mean over directions, the mean free path is a mean too, and the plasma energy a root mean square.", "In our tests on 20 superconductors, λ in r²SCAN was typically 1.5 times the value inferred from experiment."], "caution": "Some of these results are doubtful; see the notes after them.", "values": {"resistivity_300K_microohm_cm": 17, "resistivity_by_axis_300K_microohm_cm": {"a": 18, "c": 16}, "resistivity_rise_300K_percent_per_K": 0.47, "resistivity_77K_microohm_cm": 1.1, "resistivity_of_8nm_wire_along_best_of_three_axes_300K_microohm_cm": 30, "current_weighted_mean_free_path_300K_nm": 6.7, "drude_lifetime_300K_fs": 13, "electronic_thermal_conductivity_by_wiedemann_franz_300K_W_per_m_K": 43, "plasma_energy_eV": 4.8, "plasma_energy_by_axis_eV": {"a": 4.7, "c": 4.9}, "root_mean_square_fermi_speed_1e6_m_per_s": 0.44, "states_of_both_spins_at_fermi_level_per_eV_per_atom": 0.5, "electron_phonon_coupling_lambda": 0.39, "transport_electron_phonon_coupling": 0.42, "phonon_energy_below_which_half_of_the_transport_coupling_lies_meV": 32, "phonon_energy_below_which_half_of_the_resistivity_at_77K_lies_meV": 26}, "structure": {"cell": {"a": 3.022, "c": 21.097}, "sites": [["Nb", "3a", 0, 0, 0], ["V", "6c", 0, 0, 0.2196], ["C", "6c", 0, 0, 0.3995]], "relaxed_in": "r²SCAN", "starting_structure": "a calculated one from the Alexandria database"}, "ground_state": {"method": "r²SCAN", "program": "dft", "energy_above_hull_meV_per_atom": 64, "magnetic_order": "none"}, "notes_on_the_results": {"notes": ["In μΩ cm, the resistivity is 1207 times the transport coupling, λ_tr, over the square of the plasma energy in eV, times 0.79 for how fully 300 K excites the phonons, and times 0.96 for the rest: the current favours the states that scatter least, and the bands change within kT of the Fermi level. The rise with temperature and the value at 77 K are by Ziman's formula, which at 77 K lay 10 to 80% above the full Boltzmann equation in our tests.", "The wire is a square one along c, the best of three directions at right angles, whose walls scatter every electron diffusely. Wires in other directions may differ: in our two tests on cubic metals, they gave up to 7% more in NiAl, and about twice as much in ReO₃.", "The mean free path isn't scaled to the converged plasma energy, and its convergence with the mesh for the Fermi surface wasn't checked. With an eighth of the points on the mesh for the Fermi surface, the resistivity comes out within 1%, and the wire's differs by under 1%. The full mesh's density of states is within 3% of the converged one. The phonons' own mesh wasn't refined. The phonons were calculated directly at none of the wavevectors that would double the primitive cell, so an instability there could be missed."]}, "run_times": {"this_property": ["r²SCAN single point, 2 runs (5 atoms): 5 s (200 k-points) and 16 s (2,000 k-points) on 4 vCPUs (Intel Xeon).", "r²SCAN relaxation (5 atoms, 722 k-points, 5 steps): 6 s on 4 vCPUs (Intel Xeon 6975P-C).", "r²SCAN DFPT electron–phonon coupling with its ground state, Boltzmann resistivity and Eliashberg equations (5 atoms, 675 k-points, 25-point q-mesh, 12,800-point fine k- and q-mesh): 17 min on 16 vCPUs (AMD EPYC).", "Together these used 4.6 vCPU-hours."]}}